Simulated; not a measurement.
{"formula": "Na5Np3O12", "space_group": "P-62m", "property": "magnetic ground state among collinear orders", "method": {"name": "r²SCAN", "program": "dft", "known_error": "On compounds of Ce, Yb and the actinides in our tests, it told rightly whether a magnet has a net moment or is an antiferromagnet in 29 of 41, and gave moments to 30 of 43 that have no magnetic order."}, "notes": ["The moments are spins alone, and a site's is that within a sphere whose radius is about 0.4 of its atom's shortest bond.", "The values with spin–orbit coupling rest on a further run, with no atom moved and the spins started along c. All the others leave it out. A small change in an actinide's spin doesn't show that the coupling matters little.", "A partly filled 5f shell has several states in r²SCAN, and a calculation can end in one that is up to 0.1 eV per atom above the lowest, with another gap and another ranking of the magnetic orders.", "The moments on neptunium are the spins alone, without the orbital moment, which opposes the spin and is usually as large or larger. The real moments on neptunium, and their order, may be quite different, or they may vanish.", "r²SCAN can give a metal moments that are too large, or that the real one lacks, and can choose the wrong order."], "caution": "Some of these results are doubtful; see the notes after them.", "values": {"magnetic_order": "antiferromagnetic", "kind_of_order_is_decided_in_this_method": false, "net_moment_μB_per_formula_unit": 0.0, "site_moments_μB": {"Np": [0.62, -0.62]}, "with_spin_orbit": {"sizes_of_spin_moments_μB": {"Np": 0.55}}, "without_it_on_the_same_k_points": {"sizes_of_spin_moments_μB": {"Np": 0.62}}, "list_of_orders": [{"order": "the ground state's order (spins opposed in all of the Np–Np pairs at 3.46 Å, none at 5.52 Å and none at 5.55 Å)", "energy_meV_per_magnetic_atom": -1.3}, {"order": "spins opposed in all of the Np–Np pairs at 3.46 Å, 1/3 at 5.52 Å and 2/3 at 5.55 Å", "energy_meV_per_magnetic_atom": -0.5}, {"order": "spins opposed in all of the Np–Np pairs at 3.46 Å, 2/3 at 5.52 Å and none at 5.55 Å", "energy_meV_per_magnetic_atom": -0.4}, {"order": "spins opposed in all of the Np–Np pairs at 3.46 Å, 2/3 at 5.52 Å and 2/3 at 5.55 Å", "energy_meV_per_magnetic_atom": -0.1}, {"order": "parallel spins", "energy_meV_per_magnetic_atom": 0}]}, "structure": {"cell": {"a": 9.569, "c": 3.462}, "sites": [["Na", "2c", "1/3", "2/3", 0], ["Na", "3f", 0.291, 0, 0], ["Np", "3g", 0.6655, 0, 0.5], ["O", "3f", 0.5327, 0, 0], ["O", "3f", 0.799, 0, 0], ["O", "6k", 0.216, 0.4421, 0.5]], "relaxed_in": "r²SCAN", "starting_structure": "a calculated one from the Alexandria database"}, "ground_state": {"method": "r²SCAN", "program": "dft", "energy_above_hull_meV_per_atom": 33}, "notes_on_the_results": {"notes": ["By their coarse meshes of k-points, the list's energies can be several meV off.", "The magnetic order is undecided, since the lowest states are too close to rank with confidence. One of them has a net moment of 2.0 μB per formula unit, and the values are for another. Spins are opposed in all of the Np–Np pairs at 3.46 Å. The spins form alternating (001) layers, 3.5 Å apart.", "This is the lowest state found from nine collinear starts. The list's distances and energies, per Np, are from rougher runs with fewer k-points, on the structure relaxed from parallel spins. With the two compared states relaxed and with the full k-points, this state lies 1.4 meV per Np below parallel spins. The list leaves out further states, from +1.1 up.", "r²SCAN puts the filled 5f levels of neptunium too high and the empty ones too low, which can close a gap. Such salts are usually insulators, so the real crystal may well have a gap."]}}